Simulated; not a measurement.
{"formula": "PaWO4", "space_group": "I-4m2", "property": "band gap", "method": {"name": "HSE06, without phonons or spin–orbit coupling", "program": "dft", "known_error": "In our one test on a magnet of a 4d or 5d metal HSE06's gap was about 2 eV wider than the measured one, and in 44 magnetic insulators of 3d metals it missed by 0.7 eV on average."}, "notes": ["Whether the gap is direct is judged in the zone of the magnetic cell, which is twice as large as the crystal's primitive cell and folds its bands.", "Spin–orbit coupling, which is left out, may narrow this gap, as it does those of UO₃'s forms by 0.4 to 1.0 eV (Wei et al., 2025).", "Without it, HSE06's gaps for four of those are 0.3 to 1.3 eV wider than the measured ones.", "An atomic sphere holds only a third to three quarters of a 4d or 5d ion's spin.", "The remaining notes are on the crystal's structure and ground state.", "Few compounds of Pa have been made, so a missing competing phase is likelier than usual.", "The gap in r²SCAN+U may be too narrow, but a U on Mo or W can also open a gap in a crystal that is really a metal.", "The magnetic orders were compared without spin–orbit coupling, which is strong on W, and can change which is lowest.", "r²SCAN+U can choose the wrong magnetic order, or give one to a crystal that really has none."], "caution": "Some of these results are doubtful; see the notes after them.", "structure": {"cell": {"a": 4.284, "c": 10.063}, "sites": [["Pa", "2a", 0, 0, 0], ["W", "2c", 0, 0.5, 0.25], ["O", "4e", 0, 0, 0.2169], ["O", "4f", 0, 0.5, 0.0395]], "relaxed_in": "r²SCAN+U (U = 3 eV on W)", "starting_structure": "a calculated one from the Alexandria database"}, "values": {"band_gap_eV": 1.7, "gap_type": "indirect", "least_direct_gap_eV": 1.91, "band_gap_with_spin_orbit_eV": null, "sizes_of_the_largest_moments_within_atomic_spheres_μB": {"W": 1.31}}, "ground_state": {"method": "r²SCAN+U", "program": "dft", "energy_above_hull_meV_per_atom": 219, "band_gap_eV": 1.52, "band_gap_with_spin_orbit_eV": 1.34, "magnetic_order": "antiferromagnetic"}, "notes_on_the_results": {"notes": ["HSE06 can hold up moments and open a false gap in a compound of a 4d or 5d metal that is really a metal, as many ruthenates and molybdates are.", "HSE06 with spin–orbit coupling isn't set up here for magnets. The change that the coupling makes in r²SCAN+U would leave a gap of 1.52 eV, but what it does to this partly filled shell there needn't hold in HSE06.", "The remaining notes are on the crystal's structure and ground state.", "The lowest calculated mixture of competing phases rests on the fitted energy of W, with which that metal's compounds are usually off by 0.1 eV for each of its atoms, and seldom by over 0.3. Alloys and other metal-rich compounds of W are left out in r²SCAN+U, and one of them might lower the mixture."]}, "run_times": {"this_property": ["HSE06 single point with band energies (12 atoms, 36 k-points, bands at 5 k-points, spin-polarised): 2.5 min on 16 vCPUs (Intel Xeon).", "PBEsol+U single point (12 atoms, 3×3×3 k-mesh, spin-polarised): 24 s on 4 vCPUs (Intel Xeon).", "HSE06 single point (12 atoms, 36 k-points, spin-polarised): 91 s on 16 vCPUs (Intel Xeon).", "Together these used 66 vCPU-minutes."]}}